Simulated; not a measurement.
{"formula": "Mg2Pd8Sn", "space_group": "C2/m", "property": "band gap", "method": {"name": "HSE06, without phonons or spin–orbit coupling", "program": "dft", "known_error": "In our tests HSE06 closed several narrow gaps, of up to 0.3 eV, and an optical one of 0.75 eV. A zero can also be false where the real crystal has a lower symmetry."}, "values": {"band_gap_eV": 0.0, "band_gap_with_spin_orbit_eV": null}, "structure": {"cell": {"a": 14.115, "b": 4.081, "c": 6.163, "beta": 105.18}, "sites": [["Mg", "4i", 0.2788, 0, 0.3472], ["Pd", "4i", 0.095, 0, 0.458], ["Pd", "4i", 0.1785, 0, 0.9144], ["Pd", "4i", 0.3545, 0, 0.8038], ["Pd", "4i", 0.4587, 0, 0.2716], ["Sn", "2a", 0, 0, 0]], "relaxed_in": "r²SCAN", "starting_structure": "a calculated one from the Alexandria database"}, "ground_state": {"method": "r²SCAN", "program": "dft", "energy_above_hull_meV_per_atom": 21, "band_gap_eV": 0.0, "band_gap_with_spin_orbit_eV": 0.0, "magnetic_order": "none"}, "notes_on_the_results": {"notes": ["HSE06 with spin–orbit coupling wasn't run, since so plain a metal would have no gap with it either."]}, "run_times": {"this_property": ["HSE06 single point with band energies (11 atoms, 100 k-points, bands at 11 k-points): 25 s on 16 vCPUs (AMD EPYC)."]}}